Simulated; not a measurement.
{"formula": "InSe", "space_group": "P6_3/mmc", "property": "point defect", "of": {"defect": "P on Se's site"}, "method": {"name": "r²SCAN+rVV10 supercell at one k-point, searched from several starting structures in PBEsol, corrected for its size, and set against HSE06's band edges", "program": "VASP 6.6.1, with our DFT code for the band edges and the permittivity, and pydefect 0.10.1 for the correction", "known_error": "Twenty-four acceptors' levels were 0.26 eV from measured ones on average, and mostly too deep; formation energies were 0.5 eV off for Schottky and Frenkel pairs, nearly all in halides, and a like calculation of neutral oxygen vacancies was 0.8 eV off."}, "notes": ["Charges from +1 to −1 were calculated, in a supercell of 56 atoms whose images lie 10.6 Å apart. There, at one mean-value k-point, away from Γ, VASP relaxed seven defect structures with PBEsol, and then, with r²SCAN+rVV10, the best at each charge that the defect held. A relaxation stops, often at its first step in the second functional, once it is predicted to gain under 4 meV more in the first or 8 meV in the second, and that gain is counted. One that runs out of steps may have up to 50 meV left. The size correction (after Kumagai and Oba) uses a static permittivity of 7.4 to 10.5 by axis."], "caution": "Some of these results are doubtful; see the notes after them.", "values": {"host_band_gap_eV": 1.2, "stable_charges": [0, -1], "transition_levels": [{"charges": "0/-1", "above_valence_band_eV": 0.23, "below_conduction_band_eV": 0.97}], "formation_energy_with_fermi_level_at_valence_band_top_eV": {"+1": 2.02, "0": 1.34, "-1": 1.57}, "formation_energy_with_fermi_level_in_mid_gap_eV": 0.97, "growth_for_these_energies": {"favours_the_defect": "most", "chemical_potentials_from_elements_at_0_K_eV": {"P": -0.13, "Se": -0.73}, "in_equilibrium_with": ["solid InP from the Materials Project"]}, "unpaired_electrons": {"0": 1, "-1": 0}, "capture_of_a_carrier": {"charge_before": 0, "captures": "electron", "zero_phonon_line_eV": 0.97, "relaxation_energy_eV": 0.26, "mean_phonon_energy_meV": 17, "huang_rhys_factor": 15.3, "classical_barrier_to_nonradiative_capture_eV": 0.49, "emission_peak_if_radiative_eV": 0.71, "emission_width_at_300_K_eV": 0.28}}, "structure": {"cell": {"a": 4.017, "c": 16.931}, "sites": [["In", "4f", "1/3", "2/3", 0.1677], ["Se", "4f", "1/3", "2/3", 0.5928]], "relaxed_in": "r²SCAN+rVV10", "starting_structure": "a calculated one from the Materials Project"}, "ground_state": {"method": "r²SCAN+rVV10", "program": "our DFT code", "energy_above_hull_meV_per_atom": 0, "magnetic_order": "none"}, "notes_on_the_results": {"notes": ["Aligned by the mean electrostatic potential, HSE06's valence-band top lies 0.18 eV below r²SCAN+rVV10's, and its conduction-band bottom 0.17 eV above r²SCAN+rVV10's, whose gap is 0.84 eV with the supercell's settings. Unless it is said below, a deep level stays put while those edges move, so its depth changes by that edge's shift.", "At a charge of −1, it has 3 In at 2.52 Å, where Se had 3 In at 2.64 Å. At a charge of 0, with one unpaired electron and 41% of the atoms' spin on one P, it has 3 In at 2.51 Å, where Se had 3 In at 2.64 Å.", "At a charge of 0 the defect can capture an electron from the conduction-band bottom, which frees 0.97 eV. The atoms then move, by 4.1 amu^½ Å in mass-weighted distance, and give 0.26 eV to phonons, so the emission peaks at 0.71 eV. Of that relaxation, 0.07 eV is the correction for the cell's size, mostly for the ions' polarisation beyond it. The motion and its forces are only those within the cell. By the forces that set off that motion, the phonons' mean energy is 17 meV, and so the Huang–Rhys factor is 15. That makes the band 0.16 eV wide at half its height in the cold, and 0.28 eV at 300 K. The two states' parabolas cross 0.49 eV up, which is the classical barrier to capture without light. Any error in HSE06's gap passes into these energies. Stiff modes rule the phonons' mean energy, so the Huang–Rhys factor is a lower bound. In our tests in GaN, this method's emission peaks were 0.15 to 0.9 eV too low.", "At a charge of +1, where it isn't stable, the last carriers may be the band's own, which only so small a cell holds near the defect. Only the nearest neighbours are listed, so longer bonds may be left out.", "The remaining notes are on the crystal's structure and ground state.", "At its size, the gap in r²SCAN+rVV10 is typically 20 to 40% too narrow, by our tests, and can be under half the real one."]}, "run_times": {"this_property": ["Our DFT code, r²SCAN single point, 2 runs (8 atoms): 5 s (72 k-points) and 9 s (243 k-points) on 4 vCPUs (Intel Xeon 6975P-C).", "Our DFT code, r²SCAN single point with band energies, 3 runs (8 atoms): from 6 s (98 k-points, bands at 4 k-points) to 9 s (128 k-points, bands at 78 k-points) on 4 vCPUs, summing to 23 s.", "Our DFT code, HSE06 single point (8 atoms, 98 k-points): 26 s on 16 vCPUs (AMD EPYC).", "Our DFT code, r²SCAN DFPT Γ-point phonons, permittivity and Born charges with their ground state (8 atoms, 128 k-points, 128-point k-mesh for the density and further k-points of its own for the field's response): 24 s on 16 vCPUs (AMD EPYC).", "pydefect, finite-size charge corrections, 8 runs: 2 to 3 s each on 4 vCPUs (AMD EPYC), summing to 18 s.", "Its runs, timed or not, include those on the perfect crystal, and any on an element, but not those behind its hull of competing phases."]}}